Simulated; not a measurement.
{"formula": "BaMg9In3", "space_group": "C2/m", "property": "relaxed structure and formation energy", "method": {"name": "r²SCAN", "program": "dft", "known_error": "On alloys and other crystals with few anions or none in our tests, it missed measured formation enthalpies by 0.05 eV per atom and volumes by 1.5% on average. Its competing phases and elements may have used any of our builds. Put on one zero, their energies agreed within 0.13 meV per atom in nine of ten, but about one magnetic run in fifty ended in another state."}, "notes": ["A learned potential took the relaxation's first steps, and DFT finished it. No distortion of lower symmetry was looked for, except any that an order of spins or orbitals brings, so the crystal may be unstable against one.", "The hull is built from a list of measured and predicted phases of these elements, in the same method. Most of those were relaxed by a learned potential and then loosely by DFT, which in a few left the potential's cell as it was.", "The states at the Fermi level are averaged over about 0.1 eV.", "A label such as Mg1 counts that element's sites, in the structure's order.", "The formation energy is relative to bcc Ba, hcp Mg and tetragonal In.", "Our list of phases has no other structure of this formula, so none was compared."], "values": {"formation_energy_eV_per_atom": -0.169, "energy_above_hull_meV_per_atom": 31, "cohesive_energy_eV_per_atom": 2.06, "band_gap_eV": 0.0, "states_at_fermi_level_per_eV_per_atom": 0.34, "unenhanced_sommerfeld_coefficient_mJ_per_K2_per_mol_of_atoms": 0.8, "density_g_per_cm3": 3.59, "volume_Å3_per_atom": 24.94, "magnetic_order": "none", "dimensions_of_bonding": 3, "is_polar": false, "nearest_neighbours_Å": {"Mg–Mg": 2.97, "Mg–In": 3.0, "Ba–Mg": 3.69}, "neighbours": {"Ba": "14 Mg (4 at 3.69, 8 at 3.79 and 2 at 3.96 Å) and 6 In (4 at 3.95 and 2 at 3.96 Å)", "Mg1": "8 Mg (4 at 3.02 and 4 at 3.18 Å), 2 In at 3.03 Å and 2 Ba at 3.96 Å [icosahedron]", "Mg2": "3 In (1 at 3.00, 1 at 3.01 and 1 at 3.02 Å), 7 Mg at 3.02 to 3.37 Å and 2 Ba at 3.79 Å [distorted icosahedron]", "Mg3": "10 Mg at 2.97 to 3.74 Å, 3 In (1 at 3.18 and 2 at 3.21 Å) and 1 Ba at 3.69 Å", "In1": "10 Mg (4 at 3.02, 2 at 3.03 and 4 at 3.21 Å) and 2 Ba at 3.96 Å [icosahedron]", "In2": "8 Mg at 3.00 to 3.21 Å, 2 In at 3.03 Å and 2 Ba at 3.95 Å [icosahedron]"}, "lowest_mixture_of_other_formulas": [{"formula": "Mg", "share_of_atoms": 0.404}, {"formula": "Ba3Mg20In14", "space_group": "Pm-3m", "share_of_atoms": 0.356, "formation_energy_eV_per_atom": -0.278, "structure_is_by_analogy": true}, {"formula": "BaMg2In2", "space_group": "I4/mmm", "share_of_atoms": 0.24, "formation_energy_eV_per_atom": -0.421, "structure_is_from": "the Materials Project"}], "energy_above_that_mixture_meV_per_atom": 31}, "structure": {"cell": {"a": 6.059, "b": 14.612, "c": 7.93, "beta": 112.51}, "sites": [["Ba", "2a", 0, 0, 0], ["Mg", "2c", 0, 0, 0.5], ["Mg", "8j", 0.1091, 0.3894, 0.2193], ["Mg", "8j", 0.1726, 0.1784, 0.3563], ["In", "2d", 0, 0.5, 0.5], ["In", "4e", 0.25, 0.25, 0]], "relaxed_in": "r²SCAN", "before_relaxation": {"source": "a calculated one from the Alexandria database", "space_group": "C2/m", "cell": {"a": 6.071, "b": 14.77, "c": 7.941, "beta": 111.91}, "sites": [["Ba", "2a", 0, 0, 0], ["Mg", "2c", 0, 0, 0.5], ["Mg", "8j", 0.1108, 0.3904, 0.2201], ["Mg", "8j", 0.1712, 0.1777, 0.3591], ["In", "2d", 0, 0.5, 0.5], ["In", "4e", 0.25, 0.25, 0]]}}, "notes_on_the_results": {"notes": ["The relaxed crystal is itself among the listed phases, one from Alexandria.", "No moments survive from a start with parallel spins."]}, "run_times": {"relaxation_and_ground_state": ["The learned potential PET-MAD, first guess at the structure, which DFT may not use (13 atoms): 14 s on 4 vCPUs (Intel Xeon).", "r²SCAN single point, 2 runs (13 atoms): 15 s (108 k-points, light settings) and 22 s (40 k-points, spin-polarised) on 4 vCPUs (AMD EPYC).", "r²SCAN single point, 2 runs (13 atoms): 11 s (108 k-points, spin-polarised, light settings) and 16 s (375 k-points) on 16 vCPUs (AMD EPYC).", "r²SCAN relaxation, 2 runs (13 atoms): 17 s (144 k-points, 6 steps) and 30 s (375 k-points, 4 steps) on 16 vCPUs (AMD EPYC).", "r²SCAN single point with band energies (13 atoms, 160 k-points, bands at 243 k-points): 19 s on 16 vCPUs (AMD EPYC).", "Together these used 28 vCPU-minutes."]}}